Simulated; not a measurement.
{"formula": "CsLiGd2S4", "space_group": "Cmcm", "property": "refractive index and optical absorption", "method": {"name": "r²SCAN+rVV10 by independent particles, moved to HSE06's gap, without excitons, local fields, phonons or spin–orbit coupling", "program": "dft", "known_error": "We have no test on magnets, and in our tests on 54 other crystals with direct gaps over 1.2 eV, it missed the refractive index measured below the gap by 3% on average."}, "notes": ["In a magnet one shift for all transitions is crude, and those within an ion's own shell, which colour many such crystals, are missing. r²SCAN+rVV10 misplaces the f levels of Gd, so the transitions from or to them are unreliable.", "The onsets share the error of HSE06's gap. In our tests on 150 semiconductors to which it gave 1 to 4 eV, HSE06 missed the measured gap by 0.3 eV on average, and was up to about 1 eV too narrow in ionic ones.", "Coordinates of k are in the reciprocal axes of the conventional cell.", "The remaining notes are on the crystal's structure and ground state.", "The gap in r²SCAN+rVV10 is typically 20 to 30% too narrow, by our tests.", "r²SCAN+rVV10 can choose the wrong magnetic order, or give one to a crystal that really has none."], "values": {"refractive_index_at_long_wavelengths": 2.27, "electronic_permittivity": 5.13, "refractive_index_at_589_nm": 2.39, "refractive_index_at_589_nm_by_polarisation": {"along a": 2.42, "along b": 2.35, "along c": 2.39}, "birefringence_at_long_wavelengths": 0.046, "birefringence_at_589_nm": 0.062, "abbe_number": 13, "onset_of_direct_absorption_at_1_per_μm_eV": 3.23, "onset_above_band_gap_eV": 0.42, "onset_of_direct_absorption_at_10_per_μm_eV": 3.74, "direct_absorption_at_589_nm_per_μm": 0, "efficiency_of_an_ideal_solar_cell_0.5_μm_thick_by_direct_absorption_percent": 2.6}, "structure": {"cell": {"a": 4.089, "b": 13.88, "c": 14.122}, "sites": [["Cs", "4c", 0, 0.1046, 0.25], ["Li", "4c", 0, 0.8254, 0.25], ["Gd", "8f", 0, 0.3658, 0.0595], ["S", "4a", 0, 0, 0], ["S", "4c", 0, 0.4104, 0.25], ["S", "8f", 0, 0.258, 0.6035]], "relaxed_in": "r²SCAN+rVV10", "starting_structure": "a guess, made by putting other elements into another crystal's structure, and relaxing or resizing it with learned potentials"}, "ground_state": {"method": "r²SCAN+rVV10", "program": "dft", "energy_above_hull_meV_per_atom": 0, "magnetic_order": "antiferromagnetic"}, "notes_on_the_results": {"notes": ["Every transition is moved up by 0.59 eV, which makes the least direct gap 2.87 eV, as in HSE06. The band gap in HSE06 is 2.81 eV, and without phonons nothing is absorbed between the two.", "The transition across r²SCAN+rVV10's least direct gap, at a point near k = (0, 1, 0.33), is forbidden or nearly so: its Kane energy 2|p|²/m is under 0.01 eV. The first transition at that point whose mean Kane energy is 1 eV or more lies 0.89 eV higher.", "Direct absorption that is under 1 per μm, but can still matter in a thick piece, begins at the least direct gap of 2.87 eV.", "Some polarisation reaches 1 per μm at 3.21 eV, and at 3.47 eV all of them do, a spread of 0.26 eV. By axis, it is first reached at 3.21 eV along a, 3.39 eV along b and 3.47 eV along c.", "Up to 10 eV, the mean ε₂, smoothed by 0.1 eV, has peaks of 6.3 at 5.0 eV, 6.3 at 7.1 eV and 6.2 at 8.4 eV.", "Sunlight (AM1.5G) offers 3.0 mA/cm² above the band gap of 2.81 eV, of which a film 500 nm thick on a mirror, with no reflection at its front, absorbs 1.2 by direct transitions. With only the radiative loss of a perfect absorber with that gap, a film's efficiency would be 2.6%."]}, "run_times": {"this_property": ["HSE06 single point with band energies (16 atoms, 24 k-points, bands at 5 k-points, spin-polarised): 53 s on 16 vCPUs (AMD EPYC).", "r²SCAN+rVV10 single point with independent-particle optics (16 atoms, 96 k-points, 193 bands, k·p interpolation between the k-points, spin-polarised): 2.1 min on 16 vCPUs (AMD EPYC).", "r²SCAN+rVV10 single point with independent-particle optics (16 atoms, 96 k-points, 1 k-point for the optics, 77 empty bands, spin-polarised): 85 s on 16 vCPUs (AMD EPYC).", "Together these used 71 vCPU-minutes."]}}